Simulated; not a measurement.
{"formula": "SrY4Si3O13", "space_group": "P6_3", "property": "relaxed structure and formation energy", "method": {"name": "r²SCAN", "program": "dft", "known_error": "On oxides and halides in our tests, it missed measured formation enthalpies by 0.07 eV per atom and volumes by 1% on average. Its competing phases and elements may have used any of our builds. Put on one zero, their energies agreed within 0.13 meV per atom in nine of ten, but about one magnetic run in fifty ended in another state."}, "notes": ["A learned potential took the relaxation's first steps, and DFT finished it. No distortion of lower symmetry was looked for, except any that an order of spins or orbitals brings, so the crystal may be unstable against one.", "The hull is built from a list of measured and predicted phases of these elements, in the same method. Most of those were relaxed by a learned potential and then loosely by DFT, which in a few left the potential's cell as it was.", "In our tests the cohesive energies of 22 transition metals missed by 0.4 eV per atom on average, and a compound carries its elements' errors in proportion.", "A label such as Y1 counts that element's sites, in the structure's order.", "Our list of phases has no other structure of this formula, so none was compared.", "The gap in r²SCAN is typically 20 to 30% too narrow, by our tests."], "structure": {"cell": {"a": 9.363, "c": 6.901}, "sites": [["Sr", "2b", "1/3", "2/3", -0.0001], ["Y", "2b", "1/3", "2/3", 0.5007], ["Y", "6c", 0.0052, 0.2368, 0.752], ["Si", "6c", 0.0254, 0.3932, 0.2482], ["O", "2a", 0, 0, 0.2385], ["O", "6c", 0.0796, 0.3227, 0.4335], ["O", "6c", 0.0994, 0.3447, 0.0618], ["O", "6c", 0.1171, 0.5929, 0.2739], ["O", "6c", 0.1726, 0.6944, 0.7284]], "relaxed_in": "r²SCAN", "before_relaxation": {"source": "a guess, made by putting other elements into another crystal's structure, and relaxing or resizing it with learned potentials", "space_group": "P6_3", "cell": {"a": 9.366, "c": 6.907}, "sites": [["Sr", "2b", "1/3", "2/3", 0], ["Y", "2b", "1/3", "2/3", 0.4996], ["Y", "6c", 0.0058, 0.2373, 0.7512], ["Si", "6c", 0.0251, 0.3931, 0.2477], ["O", "2a", 0, 0, 0.2453], ["O", "6c", 0.081, 0.3256, 0.4341], ["O", "6c", 0.0975, 0.3418, 0.0624], ["O", "6c", 0.1166, 0.593, 0.2714], ["O", "6c", 0.1729, 0.6944, 0.7291]]}}, "values": {"formation_energy_eV_per_atom": -3.571, "energy_above_hull_meV_per_atom": 0, "cohesive_energy_eV_per_atom": 6.87, "band_gap_eV": 5.45, "gap_is_direct": true, "least_direct_gap_eV": 5.45, "density_g_per_cm3": 4.66, "volume_Å3_per_atom": 12.48, "magnetic_order": "none", "dimensions_of_bonding": 3, "is_polar": true, "nearest_neighbours_Å": {"Si–O": 1.61, "Y–O": 2.2, "Sr–O": 2.5}, "neighbours": {"Sr": "9 O (3 at 2.50, 3 at 2.60 and 3 at 2.73 Å)", "Y1": "9 O (3 at 2.28, 3 at 2.37 and 3 at 2.93 Å)", "Y2": "7 O at 2.20 to 2.59 Å [distorted YO₇ pentagonal bipyramid; 1 more O at 3.20 Å]", "Si": "4 O (1 at 1.61 and 3 at 1.63 Å) [SiO₄ tetrahedron, angles 104 to 114°]", "O1": "3 Y at 2.20 Å", "O2": "1 Si at 1.63 Å and 3 Y (1 at 2.32, 1 at 2.39 and 1 at 2.93 Å)", "O3 and O4": "1 Si at 1.63 Å, 2 Y at 2.34 to 2.42 Å and 1 Sr at 2.60 to 2.73 Å", "O5": "1 Si at 1.61 Å, 2 Y at 2.28 and 2.59 Å and 1 Sr at 2.50 Å"}, "shortest_distances_of_other_pairs_Å": {"Y–Si": 3.03, "Sr–Si": 3.23, "Sr–Y": 3.45, "Y–Y": 3.8}, "lowest_mixture_of_other_formulas": [{"formula": "Y2SiO5", "space_group": "C2/c", "share_of_atoms": 0.762, "formation_energy_eV_per_atom": -3.656, "structure_is_from": "the Materials Project"}, {"formula": "SrSiO3", "space_group": "C2/c", "share_of_atoms": 0.238, "formation_energy_eV_per_atom": -3.271, "structure_is_from": "the Materials Project"}], "energy_above_that_mixture_meV_per_atom": -7}, "notes_on_the_results": {"notes": ["Through its 9 O, Sr shares faces with 2 Y, edges with 6 Y and 3 Si, and corners with 3 Si. Through its 9 O, Y1 shares faces with 2 Sr, edges with 6 Y and 3 Si, and corners with 3 Si. Through its 7 O, Y2 shares edges with 2 Sr, 2 Y and 1 Si, and corners with 6 Y and 4 Si. Through its 4 O, Si shares edges with 1 Sr and 2 Y, and corners with 1 Sr and 5 Y.", "The formation energy is relative to fcc Sr (ferromagnetic in r²SCAN, unlike the real metal; the moments lower that metal by about 8 meV per Sr atom), hcp Y (ferromagnetic in r²SCAN, unlike the real metal; the moments lower that metal by about 40 meV per Y atom), diamond Si and O₂ molecules.", "The relaxed crystal is itself among the listed phases, one built by analogy with a form of SrLa₄Si₃O₁₃.", "No moments survive from a start with parallel spins.", "The band gap is direct, at a point near k = (0.2, 0, 0). The valence bands are as high at Γ, to within 0.01 eV. Here k is in the reciprocal axes of the conventional cell."]}, "run_times": {"relaxation_and_ground_state": ["The learned potential PET-MAD, first guess at the structure, which DFT may not use (42 atoms): 19 s on 4 vCPUs (Intel Xeon).", "r²SCAN single point, 2 runs (42 atoms): 14 s (96 k-points) and 21 s (36 k-points, spin-polarised) on 16 vCPUs (AMD EPYC).", "r²SCAN relaxation (42 atoms, 36 k-points, 5 steps): 19 s on 16 vCPUs (AMD EPYC).", "r²SCAN single point with band energies, 2 runs (42 atoms, 36 k-points): 18 s (bands at 18 k-points) and 37 s (bands at 49 k-points) on 16 vCPUs (AMD EPYC).", "Together these used 30 vCPU-minutes."]}}